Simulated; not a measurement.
{"formula": "CaYNi4In2", "space_group": "Pmm2", "property": "relaxed structure and formation energy", "method": {"name": "r²SCAN", "program": "dft", "known_error": "On alloys and other crystals with few anions or none in our tests, it missed measured formation enthalpies by 0.05 eV per atom and volumes by 1.5% on average. Its competing phases and elements may have used any of our builds. Put on one zero, their energies agreed within 0.13 meV per atom in nine of ten, but about one magnetic run in fifty ended in another state."}, "notes": ["A learned potential took the relaxation's first steps, and DFT finished it. No distortion of lower symmetry was looked for, except any that an order of spins or orbitals brings, so the crystal may be unstable against one.", "The hull is built from a list of measured and predicted phases of these elements, in the same method. Most of those were relaxed by a learned potential and then loosely by DFT, which in a few left the potential's cell as it was.", "In our tests the cohesive energies of 22 transition metals missed by 0.4 eV per atom on average, and a compound carries its elements' errors in proportion.", "The states at the Fermi level are averaged over about 0.1 eV.", "A label such as Ni1 counts that element's sites, in the structure's order.", "Our list of phases has no other structure of this formula, so none was compared."], "structure": {"cell": {"a": 3.995, "b": 5.064, "c": 7.023}, "sites": [["Ca", "1a", 0, 0, 0], ["Y", "1b", 0, 0.5, 0.4427], ["Ni", "1a", 0, 0, 0.6135], ["Ni", "1b", 0, 0.5, 0.8183], ["Ni", "2h", 0.5, 0.2536, 0.7103], ["In", "1c", 0.5, 0, 0.3728], ["In", "1d", 0.5, 0.5, 0.0598]], "relaxed_in": "r²SCAN", "before_relaxation": {"source": "a calculated one from the Open Quantum Materials Database", "space_group": "Pmm2", "cell": {"a": 4.02, "b": 5.109, "c": 7.053}, "sites": [["Ca", "1a", 0, 0, 0], ["Y", "1b", 0, 0.5, 0.4458], ["Ni", "1a", 0, 0, 0.6122], ["Ni", "1b", 0, 0.5, 0.8225], ["Ni", "2h", 0.5, 0.2529, 0.7132], ["In", "1c", 0.5, 0, 0.371], ["In", "1d", 0.5, 0.5, 0.0659]]}}, "values": {"formation_energy_eV_per_atom": -0.373, "energy_above_hull_meV_per_atom": 48, "cohesive_energy_eV_per_atom": 4.08, "band_gap_eV": 0.0, "states_at_fermi_level_per_eV_per_atom": 0.7, "unenhanced_sommerfeld_coefficient_mJ_per_K2_per_mol_of_atoms": 1.65, "density_g_per_cm3": 6.94, "volume_Å3_per_atom": 17.76, "magnetic_order": "none", "dimensions_of_bonding": 3, "is_polar": true, "nearest_neighbours_Å": {"Ni–Ni": 2.47, "Ni–In": 2.62, "Y–Ni": 2.64, "Ca–Ni": 2.71}, "neighbours": {"Ca": "7 Ni (1 at 2.71, 2 at 2.84 and 4 at 3.13 Å) and 6 In (4 at 3.25 and 2 at 3.29 Å)", "Y": "7 Ni (1 at 2.64, 2 at 2.80 and 4 at 3.01 Å) and 6 In (4 at 3.26 and 2 at 3.35 Å)", "Ni1": "6 Ni (4 at 2.47 and 2 at 2.91 Å), 2 In at 2.62 Å, 1 Ca at 2.71 Å and 2 Y at 2.80 Å", "Ni2": "6 Ni (4 at 2.47 and 2 at 2.91 Å), 2 In at 2.62 Å, 1 Y at 2.64 Å and 2 Ca at 2.84 Å", "Ni3": "6 Ni (4 at 2.47, 1 at 2.50 and 1 at 2.57 Å), 2 In at 2.70 and 2.75 Å, 2 Y at 3.01 Å and 2 Ca at 3.13 Å [distorted icosahedron]", "In1": "4 Ni (2 at 2.62 and 2 at 2.70 Å), 4 Y at 3.26 Å, 2 Ca at 3.29 Å and 2 In at 3.35 Å", "In2": "4 Ni (2 at 2.62 and 2 at 2.75 Å), 4 Ca at 3.25 Å, 2 Y at 3.35 Å and 2 In at 3.35 Å"}, "shortest_distances_of_other_pairs_Å": {"Ca–Ca": 3.99, "Y–Y": 3.99}, "lowest_mixture_of_other_formulas": [{"formula": "Y5Ni19", "space_group": "R-3m", "share_of_atoms": 0.5, "formation_energy_eV_per_atom": -0.325, "structure_is_by_analogy": true}, {"formula": "CaIn2", "space_group": "P6_3/mmc", "share_of_atoms": 0.375, "formation_energy_eV_per_atom": -0.594, "structure_is_from": "the Materials Project"}, {"formula": "YNi5", "space_group": "P6/mmm", "share_of_atoms": 0.125, "formation_energy_eV_per_atom": -0.292, "structure_is_from": "the Materials Project"}], "energy_above_that_mixture_meV_per_atom": 48}, "notes_on_the_results": {"notes": ["The formation energy is relative to fcc Ca, hcp Y (ferromagnetic in r²SCAN, unlike the real metal; the moments lower that metal by about 40 meV per Y atom), ferromagnetic fcc Ni and tetragonal In.", "No lower state came from starting with parallel or opposed spins."]}, "run_times": {"relaxation_and_ground_state": ["The learned potential PET-OMat, first guess at the structure, which DFT may not use (8 atoms): 10 s on 4 vCPUs (AMD EPYC).", "r²SCAN single point, 9 runs (8 atoms): from 13 s (224 k-points, light settings) to 37 s (224 k-points, spin-polarised, light settings) on 4 vCPUs (AMD EPYC), summing to 3.8 min.", "r²SCAN single point, 3 runs (16 atoms, spin-polarised, light settings): from 21 s (112 k-points) to 25 s (128 k-points) on 16 vCPUs (AMD EPYC), summing to 70 s.", "r²SCAN relaxation, 2 runs (8 atoms): 13 s (280 k-points, 5 steps) and 19 s (630 k-points, 4 steps) on 16 vCPUs (AMD EPYC).", "r²SCAN single point with band energies (8 atoms, 300 k-points, bands at 290 k-points): 13 s on 16 vCPUs (AMD EPYC).", "Together these used 46 vCPU-minutes."]}}